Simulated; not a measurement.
{"formula": "Zn4TeSe3", "space_group": "P-43m", "property": "point defect", "of": {"defect": "interstitial H"}, "method": {"name": "r²SCAN+rVV10 supercell at one k-point, searched from several starting structures in PBEsol, corrected for its size, and set against HSE06's band edges, with the energies of the states that are stable or nearly so from a larger supercell of 96 atoms", "program": "VASP 6.6.1, with our DFT code for the band edges and the permittivity, and pydefect 0.10.1 for the correction", "known_error": "Hydrogen's levels were 0.07 eV from measured ones on average in eight semiconductors; formation energies were 0.5 eV off for Schottky and Frenkel pairs, nearly all in halides, and a like calculation of neutral oxygen vacancies was 0.8 eV off; those tests had no larger supercell."}, "notes": ["Charges from +1 to −1 were calculated, in a supercell of 48 atoms whose images lie 10.0 Å apart. There, at one mean-value k-point, away from Γ, VASP relaxed 14 defect structures with PBEsol, and then, with r²SCAN+rVV10, the best at each charge that the defect held. A relaxation stops, often at its first step in the second functional, once it is predicted to gain under 4 meV more in the first or 8 meV in the second, and that gain is counted. One that runs out of steps may have up to 50 meV left. The size correction (after Kumagai and Oba) uses a static permittivity of 9.7.", "H₂ is taken as no richer than at 1000 K and 1 bar, and all else is at 0 K.", "Only its likeliest places were calculated, so a lower one may have been missed. Only the nearest neighbours are listed, so longer bonds may be left out.", "The remaining notes are on the crystal's structure and ground state.", "The gap in r²SCAN+rVV10 is typically 20 to 30% too narrow, by our tests.", "With spin–orbit coupling a gap in r²SCAN+rVV10 is usually too narrow, so it needn't be nearer the real one than the gap without."], "values": {"host_band_gap_eV": 2.13, "stable_charges": [1, -1], "transition_levels": [{"charges": "+1/-1", "above_valence_band_eV": 1.21, "below_conduction_band_eV": 0.92}], "formation_energy_with_fermi_level_at_valence_band_top_eV": {"+1": 0.93, "0": 2.7, "-1": 3.34}, "formation_energy_with_fermi_level_in_mid_gap_eV": 1.99, "growth_for_these_energies": {"favours_the_defect": "most", "chemical_potentials_from_elements_at_0_K_eV": {"H": -0.71}, "in_equilibrium_with": ["H₂ gas at 1000 K and 1 bar"]}}, "structure": {"cell": {"a": 5.754}, "sites": [["Zn", "4e", 0.2591, 0.2591, 0.2591], ["Te", "1a", 0, 0, 0], ["Se", "3c", 0, 0.5, 0.5]], "relaxed_in": "r²SCAN+rVV10", "starting_structure": "an ordered model of a disordered alloy, made by putting other elements into a structure from the Materials Project or the Crystallography Open Database and relaxing it with the learned potential PET-OMat"}, "ground_state": {"method": "r²SCAN+rVV10", "program": "our DFT code", "energy_above_hull_meV_per_atom": 20, "magnetic_order": "none"}, "notes_on_the_results": {"notes": ["Aligned by the mean electrostatic potential, HSE06's valence-band top lies 0.30 eV below r²SCAN+rVV10's, and its conduction-band bottom 0.26 eV above r²SCAN+rVV10's, whose gap is 1.57 eV with the supercell's settings. These values leave out spin–orbit coupling, which narrows the ground state's gap by 0.17 eV. Unless it is said below, a deep level stays put while those edges move, so its depth changes by that edge's shift.", "With r²SCAN+rVV10, VASP also relaxed the states that are stable or nearly so in a larger supercell, of 96 atoms whose images lie 14.1 Å apart, and corrected them likewise. That changed their energies by 0.00 eV at +1, −0.02 eV at 0 and −0.04 eV at −1. The results include those changes, while the structures and any other state's energy are the first cell's. Counting from the valence-band top, the first cell alone gave (+1/−1) at 1.23 eV.", "The level (+1/−1) takes more than one electron at once (negative U), and there the charge 0 lies 0.57 eV higher.", "At a charge of +1, it has 1 Se at 1.51 Å, and one Zn atom has moved 0.7 Å away from it. At a charge of −1, it has 2 Zn at 1.77 Å."]}, "run_times": {"this_property": ["Our DFT code, r²SCAN single point, 2 runs (8 atoms): 8 s (54 k-points) and 8 s (256 k-points) on 4 vCPUs (AMD EPYC).", "Our DFT code, r²SCAN single point with band energies, 3 runs (8 atoms): from 7 s (54 k-points, bands at 3 k-points) to 10 s (54 k-points, bands at 36 k-points) on 4 vCPUs (AMD EPYC), summing to 25 s.", "Our DFT code, HSE06 single point (8 atoms, 54 k-points): 17 s on 16 vCPUs (AMD EPYC).", "Our DFT code, r²SCAN DFPT Γ-point phonons, permittivity and Born charges with their ground state (8 atoms, 5×5×5 k-mesh, 7×7×7 k-mesh for the density and further k-points of its own for the field's response): 40 s on 16 vCPUs (AMD EPYC).", "pydefect, finite-size charge corrections, 20 runs: 2 to 3 s each on 4 vCPUs (AMD EPYC), summing to 51 s.", "Its runs, timed or not, include those on the perfect crystal, and any on an element, but not those behind its hull of competing phases."]}}